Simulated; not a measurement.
{"material": "amorphous Si₀.₉Sc₀.₁O₁.₉₅ on GaN", "family": "amorphous insulators on GaN and silicon carbide", "design": {"channel": "GaN", "host": "Si", "guest": "Sc", "share": 0.1, "nitrogen": 0}, "what": "one periodic stack of amorphous Si₀.₉Sc₀.₁O₁.₉₅ and GaN(0001), with two interfaces", "formula": "Ga120Sc4H18N120O89Si37", "method": "Quenched from the melt with the learned potential PET-MAD, and partly relaxed in r²SCAN with the channel's inner planes held. The barriers use this stack's line-up, HSE06 edges for the channel, and dielectric-dependent PBE0 edges for the vibrating glass. The channel is two mirrored halves, whose backs are capped with hydrogen and face each other across a gap.", "check_against_measurements": {"summary": "Barriers for holes were compared with 18 photoemission values from three groups, mostly of simple oxides on GaN. A change of insulator within one group's values was 0.63 eV off, against 1.03 eV for predicting no change, but among the metal oxides alone it was hardly better than predicting no change. Barriers for electrons failed the same check (1.6 eV off, no better than no change), and oxynitrides, the interface's own dipole and the other properties are unchecked.", "properties": {"barrier for holes": {"bar": "missed, with an error in a change of 0.63 eV, where 0.5 was allowed and predicting no change gives 1.03", "least_change_taken_as_resolved": "0.65 eV"}}, "failed": {"barrier for electrons": "an error in a change of 1.63 eV, against a bar of 0.50 and 1.60 for predicting no change"}}, "known_limit": "Against 12 measured cases on GaN and SiC, ten of this method's conduction edges were within about 0.8 eV, as often high as low. MgO's was about 3 eV too low, and that of an oxide of Al and Ti 1.5 eV too high. So a change in the barrier for electrons between insulators was no better than predicting none.", "caveats": ["By our own rule, a cell is partly crystallised if its cations' strongest Bragg peak is over half a perfect crystal's. Glassy ones have 0.15 to 0.4 of it, and some lie between.", "The hybrid's gaps of these glasses can miss those of real films by about 2 eV either way. Silica's is 9.9 eV against a measured 8.9 (Afanas'ev and Stesmans, 2000), and MgO's barriers on GaN are 2.3 eV for holes and 0.1 for electrons, against a measured 1.2 and 2.8 (Supardan and colleagues, 2019)."], "against_photoemission": "This very pair wasn't compared. In the check's SiO₂ on GaN, the barrier for holes is within 0.1 eV of the median of 2 series of measurements (whose values span 1.2 eV). This design may miss by another amount.", "quench_ps": 13.8, "partly_crystallised": false, "strongest_bragg_peak_of_the_cations": 0.281, "barriers_ev": {"electrons": 3.28, "holes": 2.692}, "r2scan_gap_at_one_k_point_ev": 2.242, "largest_force_left_ev_angstrom": 0.122, "structure_from_learned_potential": {"lattice_angstrom": [[9.567, 5.524, 0.0], [-9.567, 5.524, 0.0], [0.0, 0.0, 46.732]], "sites_fractional": [["Ga", 0.0029, 0.5004, 0.5998], ["Ga", 0.1673, 0.8363, 0.599], ["Ga", 0.0028, 0.0018, 0.594], ["Ga", 0.1646, 0.3303, 0.6006], ["Ga", 0.3339, 0.6673, 0.6009], ["Ga", 0.3406, 0.1661, 0.6014], ["Ga", 0.4981, 0.5007, 0.6011], ["Ga", 0.6678, 0.8294, 0.6002], ["Ga", 0.501, 0.0036, 0.6005], ["Ga", 0.6696, 0.3427, 0.6024], ["Ga", 0.8404, 0.6651, 0.6001], ["Ga", 0.8322, 0.1732, 0.5985], ["N", 0.1663, 0.6683, 0.5869], ["N", 0.3363, 0.0006, 0.5857], ["N", 0.1728, 0.1668, 0.5871], ["N", 0.3287, 0.4987, 0.5868], ["N", 0.5025, 0.8351, 0.5876], ["N", 0.5007, 0.3369, 0.5869], ["N", 0.6714, 0.6654, 0.587], ["N", 0.8335, 0.0021, 0.5875], ["N", 0.6639, 0.1715, 0.5869], ["N", 0.8384, 0.4985, 0.5857], ["N", 0.9995, 0.8349, 0.5851], ["N", 0.0027, 0.3358, 0.5852], ["Ga", 0.1664, 0.6664, 0.5449], ["Ga", 0.3342, 0.0006, 0.5446], ["Ga", 0.1698, 0.1686, 0.5445], ["Ga", 0.3328, 0.4999, 0.5452], ["Ga", 0.4997, 0.8337, 0.5453], ["Ga", 0.5008, 0.3342, 0.5455], ["Ga", 0.6672, 0.6656, 0.5452], ["Ga", 0.8319, 0.0001, 0.5443], ["Ga", 0.6654, 0.168, 0.5451], ["Ga", 0.8337, 0.4987, 0.5447], ["Ga", 0.9996, 0.8318, 0.5437], ["Ga", 0.0009, 0.3345, 0.5443], ["N", 0.0, 0.5, 0.5311], ["N", 0.1667, 0.8333, 0.5311], ["N", 0.0, 0.0, 0.5311], ["N", 0.1667, 0.3333, 0.5311], ["N", 0.3333, 0.6667, 0.5311], ["N", 0.3333, 0.1667, 0.5311], ["N", 0.5, 0.5, 0.5311], ["N", 0.6667, 0.8333, 0.5311], ["N", 0.5, 0.0, 0.5311], ["N", 0.6667, 0.3333, 0.5311], ["N", 0.8333, 0.6667, 0.5311], ["N", 0.8333, 0.1667, 0.5311], ["Ga", 0.0, 0.5, 0.4892], ["Ga", 0.1667, 0.8333, 0.4892], ["Ga", 0.0, 0.0, 0.4892], ["Ga", 0.1667, 0.3333, 0.4892], ["Ga", 0.3333, 0.6667, 0.4892], ["Ga", 0.3333, 0.1667, 0.4892], ["Ga", 0.5, 0.5, 0.4892], ["Ga", 0.6667, 0.8333, 0.4892], ["Ga", 0.5, 0.0, 0.4892], ["Ga", 0.6667, 0.3333, 0.4892], ["Ga", 0.8333, 0.6667, 0.4892], ["Ga", 0.8333, 0.1667, 0.4892], ["N", 0.1667, 0.6667, 0.4755], ["N", 0.3333, 1.0, 0.4755], ["N", 0.1667, 0.1667, 0.4755], ["N", 0.3333, 0.5, 0.4755], ["N", 0.5, 0.8333, 0.4755], ["N", 0.5, 0.3333, 0.4755], ["N", 0.6667, 0.6667, 0.4755], ["N", 0.8333, 1.0, 0.4755], ["N", 0.6667, 0.1667, 0.4755], ["N", 0.8333, 0.5, 0.4755], ["N", 0.0, 0.8333, 0.4755], ["N", 1.0, 0.3333, 0.4755], ["Ga", 0.1667, 0.6667, 0.4337], ["Ga", 0.3333, 1.0, 0.4337], ["Ga", 0.1667, 0.1667, 0.4337], ["Ga", 0.3333, 0.5, 0.4337], ["Ga", 0.5, 0.8333, 0.4337], ["Ga", 0.5, 0.3333, 0.4337], ["Ga", 0.6667, 0.6667, 0.4337], ["Ga", 0.8333, 1.0, 0.4337], ["Ga", 0.6667, 0.1667, 0.4337], ["Ga", 0.8333, 0.5, 0.4337], ["Ga", 0.0, 0.8333, 0.4337], ["Ga", 1.0, 0.3333, 0.4337], ["N", 0.0, 0.5, 0.42], ["N", 0.1667, 0.8333, 0.42], ["N", 0.0, 0.0, 0.42], ["N", 0.1667, 0.3333, 0.42], ["N", 0.3333, 0.6667, 0.42], ["N", 0.3333, 0.1667, 0.42], ["N", 0.5, 0.5, 0.42], ["N", 0.6667, 0.8333, 0.42], ["N", 0.5, 0.0, 0.42], ["N", 0.6667, 0.3333, 0.42], ["N", 0.8333, 0.6667, 0.42], ["N", 0.8333, 0.1667, 0.42], ["Ga", 0.0, 0.5, 0.3781], ["Ga", 0.1667, 0.8333, 0.3781], ["Ga", 0.0, 0.0, 0.3781], ["Ga", 0.1667, 0.3333, 0.3781], ["Ga", 0.3333, 0.6667, 0.3781], ["Ga", 0.3333, 0.1667, 0.3781], ["Ga", 0.5, 0.5, 0.3781], ["Ga", 0.6667, 0.8333, 0.3781], ["Ga", 0.5, 0.0, 0.3781], ["Ga", 0.6667, 0.3333, 0.3781], ["Ga", 0.8333, 0.6667, 0.3781], ["Ga", 0.8333, 0.1667, 0.3781], ["N", 0.1667, 0.6667, 0.3644], ["N", 0.3333, 1.0, 0.3644], ["N", 0.1667, 0.1667, 0.3644], ["N", 0.3333, 0.5, 0.3644], ["N", 0.5, 0.8333, 0.3644], ["N", 0.5, 0.3333, 0.3644], ["N", 0.6667, 0.6667, 0.3644], ["N", 0.8333, 1.0, 0.3644], ["N", 0.6667, 0.1667, 0.3644], ["N", 0.8333, 0.5, 0.3644], ["N", 0.0, 0.8333, 0.3644], ["N", 1.0, 0.3333, 0.3644], ["H", 0.3333, 1.0, 0.3426], ["H", 0.1667, 0.1667, 0.3426], ["H", 0.3333, 0.5, 0.3426], ["H", 0.5, 0.8333, 0.3426], ["H", 0.6667, 0.6667, 0.3426], ["H", 0.6667, 0.1667, 0.3426], ["H", 0.8333, 0.5, 0.3426], ["H", 0.0, 0.8333, 0.3426], ["H", 1.0, 0.3333, 0.3426], ["Ga", 0.9977, 0.4909, 0.9963], ["Ga", 0.1653, 0.8363, 0.002], ["Ga", 0.9924, 0.989, 0.9988], ["Ga", 0.1641, 0.3235, 0.0001], ["Ga", 0.3343, 0.6647, 0.0053], ["Ga", 0.3334, 0.166, 0.0032], ["Ga", 0.5037, 0.4976, 0.9982], ["Ga", 0.6595, 0.8219, 0.999], ["Ga", 0.4976, 0.9988, 0.0003], ["Ga", 0.6677, 0.3297, 0.0011], ["Ga", 0.8379, 0.6619, 0.9995], ["Ga", 0.8323, 0.1652, 0.9972], ["N", 0.1641, 0.6632, 0.0117], ["N", 0.3347, 0.9997, 0.016], ["N", 0.1606, 0.1553, 0.0143], ["N", 0.334, 0.4962, 0.0125], ["N", 0.499, 0.8324, 0.0142], ["N", 0.5002, 0.3323, 0.0152], ["N", 0.6692, 0.6614, 0.0133], ["N", 0.8252, 0.9947, 0.012], ["N", 0.6662, 0.1616, 0.0135], ["N", 0.8371, 0.4956, 0.0133], ["N", 0.9973, 0.829, 0.0153], ["N", 0.0008, 0.3288, 0.0132], ["Ga", 0.1644, 0.6656, 0.0553], ["Ga", 0.3341, 0.0003, 0.0565], ["Ga", 0.1652, 0.1642, 0.0557], ["Ga", 0.3338, 0.4979, 0.0555], ["Ga", 0.5017, 0.8349, 0.0561], ["Ga", 0.5007, 0.3337, 0.056], ["Ga", 0.6676, 0.6659, 0.0549], ["Ga", 0.8323, 0.0, 0.0543], ["Ga", 0.6672, 0.1661, 0.0551], ["Ga", 0.8344, 0.4999, 0.0549], ["Ga", 0.9991, 0.8333, 0.0559], ["Ga", 0.9995, 0.3326, 0.0547], ["N", 0.0, 0.5, 0.0693], ["N", 0.1667, 0.8333, 0.0693], ["N", 0.0, 0.0, 0.0693], ["N", 0.1667, 0.3333, 0.0693], ["N", 0.3333, 0.6667, 0.0693], ["N", 0.3333, 0.1667, 0.0693], ["N", 0.5, 0.5, 0.0693], ["N", 0.6667, 0.8333, 0.0693], ["N", 0.5, 0.0, 0.0693], ["N", 0.6667, 0.3333, 0.0693], ["N", 0.8333, 0.6667, 0.0693], ["N", 0.8333, 0.1667, 0.0693], ["Ga", 0.0, 0.5, 0.1112], ["Ga", 0.1667, 0.8333, 0.1112], ["Ga", 0.0, 0.0, 0.1112], ["Ga", 0.1667, 0.3333, 0.1112], ["Ga", 0.3333, 0.6667, 0.1112], ["Ga", 0.3333, 0.1667, 0.1112], ["Ga", 0.5, 0.5, 0.1112], ["Ga", 0.6667, 0.8333, 0.1112], ["Ga", 0.5, 0.0, 0.1112], ["Ga", 0.6667, 0.3333, 0.1112], ["Ga", 0.8333, 0.6667, 0.1112], ["Ga", 0.8333, 0.1667, 0.1112], ["N", 0.1667, 0.6667, 0.1249], ["N", 0.3333, 1.0, 0.1249], ["N", 0.1667, 0.1667, 0.1249], ["N", 0.3333, 0.5, 0.1249], ["N", 0.5, 0.8333, 0.1249], ["N", 0.5, 0.3333, 0.1249], ["N", 0.6667, 0.6667, 0.1249], ["N", 0.8333, 1.0, 0.1249], ["N", 0.6667, 0.1667, 0.1249], ["N", 0.8333, 0.5, 0.1249], ["N", 0.0, 0.8333, 0.1249], ["N", 1.0, 0.3333, 0.1249], ["Ga", 0.1667, 0.6667, 0.1667], ["Ga", 0.3333, 1.0, 0.1667], ["Ga", 0.1667, 0.1667, 0.1667], ["Ga", 0.3333, 0.5, 0.1667], ["Ga", 0.5, 0.8333, 0.1667], ["Ga", 0.5, 0.3333, 0.1667], ["Ga", 0.6667, 0.6667, 0.1667], ["Ga", 0.8333, 1.0, 0.1667], ["Ga", 0.6667, 0.1667, 0.1667], ["Ga", 0.8333, 0.5, 0.1667], ["Ga", 0.0, 0.8333, 0.1667], ["Ga", 1.0, 0.3333, 0.1667], ["N", 0.0, 0.5, 0.1804], ["N", 0.1667, 0.8333, 0.1804], ["N", 0.0, 0.0, 0.1804], ["N", 0.1667, 0.3333, 0.1804], ["N", 0.3333, 0.6667, 0.1804], ["N", 0.3333, 0.1667, 0.1804], ["N", 0.5, 0.5, 0.1804], ["N", 0.6667, 0.8333, 0.1804], ["N", 0.5, 0.0, 0.1804], ["N", 0.6667, 0.3333, 0.1804], ["N", 0.8333, 0.6667, 0.1804], ["N", 0.8333, 0.1667, 0.1804], ["Ga", 0.0, 0.5, 0.2223], ["Ga", 0.1667, 0.8333, 0.2223], ["Ga", 0.0, 0.0, 0.2223], ["Ga", 0.1667, 0.3333, 0.2223], ["Ga", 0.3333, 0.6667, 0.2223], ["Ga", 0.3333, 0.1667, 0.2223], ["Ga", 0.5, 0.5, 0.2223], ["Ga", 0.6667, 0.8333, 0.2223], ["Ga", 0.5, 0.0, 0.2223], ["Ga", 0.6667, 0.3333, 0.2223], ["Ga", 0.8333, 0.6667, 0.2223], ["Ga", 0.8333, 0.1667, 0.2223], ["N", 0.1667, 0.6667, 0.236], ["N", 0.3333, 1.0, 0.236], ["N", 0.1667, 0.1667, 0.236], ["N", 0.3333, 0.5, 0.236], ["N", 0.5, 0.8333, 0.236], ["N", 0.5, 0.3333, 0.236], ["N", 0.6667, 0.6667, 0.236], ["N", 0.8333, 1.0, 0.236], ["N", 0.6667, 0.1667, 0.236], ["N", 0.8333, 0.5, 0.236], ["N", 0.0, 0.8333, 0.236], ["N", 1.0, 0.3333, 0.236], ["H", 0.3333, 1.0, 0.2578], ["H", 0.1667, 0.1667, 0.2578], ["H", 0.3333, 0.5, 0.2578], ["H", 0.5, 0.8333, 0.2578], ["H", 0.6667, 0.6667, 0.2578], ["H", 0.6667, 0.1667, 0.2578], ["H", 0.8333, 0.5, 0.2578], ["H", 0.0, 0.8333, 0.2578], ["H", 1.0, 0.3333, 0.2578], ["O", 0.8672, 0.2633, 0.8533], ["Si", 0.5098, 0.6642, 0.7426], ["Si", 0.7824, 0.5426, 0.6583], ["O", 0.8401, 0.216, 0.6361], ["Si", 0.2114, 0.4789, 0.7186], ["Si", 0.9304, 0.327, 0.9385], ["O", 0.1465, 0.7073, 0.6768], ["O", 0.6669, 0.0399, 0.7724], ["O", 0.5346, 0.6299, 0.7766], ["Sc", 0.6681, 0.8028, 0.8665], ["Si", 0.2562, 0.3809, 0.8417], ["O", 0.3534, 0.0666, 0.7738], ["O", 0.5625, 0.726, 0.9653], ["O", 0.0518, 0.4794, 0.6422], ["O", 0.5899, 0.1214, 0.9091], ["O", 0.6727, 0.3161, 0.8708], ["O", 0.2726, 0.2446, 0.7691], ["O", 0.108, 0.2765, 0.6378], ["O", 0.5145, 0.6644, 0.9046], ["Si", 0.9002, 0.8079, 0.9425], ["Si", 0.168, 0.2769, 0.9303], ["O", 0.3651, 0.7701, 0.8575], ["Si", 0.0432, 0.6541, 0.8563], ["Si", 0.1677, 0.8605, 0.6686], ["O", 0.3787, 0.1712, 0.9622], ["O", 0.8578, 0.6039, 0.7563], ["O", 0.4732, 0.5391, 0.6376], ["O", 0.9161, 0.5153, 0.8676], ["Si", 0.5484, 0.2226, 0.8924], ["O", 0.855, 0.5161, 0.6858], ["Si", 0.9261, 0.9808, 0.8001], ["O", 0.2894, 0.8662, 0.8129], ["O", 0.8613, 0.1933, 0.7352], ["O", 0.8702, 0.8784, 0.8648], ["Si", 0.2911, 0.7488, 0.8889], ["O", 0.1271, 0.6153, 0.8329], ["Si", 0.5369, 0.9507, 0.7503], ["O", 0.0427, 0.3001, 0.9206], ["O", 0.6491, 0.9213, 0.9273], ["O", 0.8515, 0.3419, 0.91], ["Si", 0.9901, 0.3052, 0.6511], ["O", 0.1676, 0.8867, 0.6353], ["O", 0.1822, 0.0805, 0.7224], ["O", 0.7537, 0.7568, 0.9246], ["Sc", 0.901, 0.4839, 0.7235], ["O", 0.8893, 0.2598, 0.7937], ["O", 0.1539, 0.9979, 0.8694], ["Si", 0.9286, 0.2249, 0.8257], ["O", 0.0116, 0.853, 0.9157], ["O", 0.5112, 0.0222, 0.641], ["O", 0.2239, 0.336, 0.7206], ["O", 0.531, 0.0659, 0.7292], ["O", 0.8977, 0.6579, 0.6362], ["O", 0.947, 0.8502, 0.7348], ["O", 0.4085, 0.8672, 0.9079], ["Si", 0.0304, 0.9659, 0.7108], ["Si", 0.5505, 0.2146, 0.718], ["O", 0.1814, 0.9, 0.9654], ["Si", 0.349, 0.5384, 0.8987], ["O", 0.8754, 0.8214, 0.7882], ["O", 0.5344, 0.3423, 0.7846], ["O", 0.0084, 0.4679, 0.9579], ["O", 0.3206, 0.5073, 0.8646], ["Sc", 0.6336, 0.4768, 0.7535], ["Si", 0.8351, 0.1415, 0.7683], ["O", 0.5179, 0.7148, 0.6829], ["O", 0.3248, 0.9746, 0.6798], ["O", 0.6936, 0.6161, 0.6695], ["Si", 0.0047, 0.899, 0.8491], ["O", 0.8364, 0.1942, 0.9589], ["O", 0.1834, 0.2805, 0.9639], ["O", 0.3614, 0.671, 0.8061], ["O", 0.3119, 0.4023, 0.9164], ["Si", 0.8319, 0.3536, 0.8762], ["O", 0.5857, 0.5879, 0.7283], ["Si", 0.2777, 0.9016, 0.7795], ["O", 0.0735, 0.4778, 0.73], ["Si", 0.2977, 0.1439, 0.8534], ["Si", 0.6152, 0.7626, 0.9329], ["O", 0.66, 0.815, 0.6398], ["Si", 0.5211, 0.3265, 0.9497], ["Si", 0.2773, 0.2365, 0.7343], ["O", 0.1435, 0.1328, 0.9157], ["O", 0.8795, 0.6777, 0.9614], ["Si", 0.1919, 0.6051, 0.6613], ["O", 0.4992, 0.4509, 0.9606], ["O", 0.9343, 0.9428, 0.9617], ["O", 0.3692, 0.4437, 0.8158], ["O", 0.0545, 0.9985, 0.8207], ["O", 0.9624, 0.2773, 0.685], ["O", 0.692, 0.3453, 0.7316], ["O", 0.8622, 0.0524, 0.8227], ["Si", 0.8682, 0.1336, 0.7033], ["O", 0.3447, 0.5934, 0.7364], ["O", 0.6559, 0.328, 0.9623], ["Si", 0.4696, 0.6117, 0.8085], ["O", 0.5151, 0.3117, 0.9152], ["O", 0.2249, 0.5182, 0.6843], ["O", 0.2916, 0.0088, 0.918], ["O", 0.5517, 0.2073, 0.6835], ["O", 0.2574, 0.2595, 0.8608], ["O", 0.6853, 0.4037, 0.6391], ["Si", 0.5758, 0.9714, 0.9038], ["Si", 0.3801, 0.2131, 0.7878], ["O", 0.383, 0.1755, 0.6392], ["O", 0.9307, 0.065, 0.7713], ["O", 0.7164, 0.0413, 0.6899], ["O", 0.4168, 0.1401, 0.8711], ["O", 0.378, 0.8586, 0.7623], ["O", 0.4391, 0.2701, 0.727], ["O", 0.9448, 0.0423, 0.7024], ["O", 0.0524, 0.8863, 0.6842], ["O", 0.1461, 0.7454, 0.8825], ["O", 0.3177, 0.6955, 0.6394], ["O", 0.6346, 0.9554, 0.8735], ["Sc", 0.5716, 0.8996, 0.6676], ["O", 0.5717, 0.8331, 0.7379], ["Si", 0.1471, 0.9957, 0.9075], ["Si", 0.5817, 0.6584, 0.6589], ["Si", 0.2898, 0.7318, 0.8267], ["O", 0.4529, 0.9777, 0.9618], ["O", 0.995, 0.7537, 0.8413], ["O", 0.0987, 0.3145, 0.8293], ["Si", 0.3303, 0.0048, 0.9516], ["Si", 0.4417, 0.102, 0.6599], ["O", 0.5882, 0.6937, 0.832], ["Si", 0.9492, 0.7712, 0.7634], ["O", 0.3314, 0.159, 0.8203], ["O", 0.2513, 0.6049, 0.9055], ["O", 0.1125, 0.8179, 0.7706]]}, "structure_after_r2scan": {"lattice_angstrom": [[9.567, 5.524, 0.0], [-9.567, 5.524, 0.0], [0.0, 0.0, 46.732]], "sites_fractional": [["Ga", 0.0044, 0.5016, 0.5999], ["Ga", 0.1681, 0.8379, 0.5994], ["Ga", 0.0043, 0.0023, 0.5949], ["Ga", 0.1661, 0.3309, 0.6011], ["Ga", 0.3346, 0.6687, 0.6014], ["Ga", 0.3419, 0.1671, 0.6014], ["Ga", 0.4997, 0.5018, 0.6014], ["Ga", 0.6695, 0.8304, 0.6006], ["Ga", 0.502, 0.0042, 0.6009], ["Ga", 0.6713, 0.3437, 0.6027], ["Ga", 0.8419, 0.6654, 0.6004], ["Ga", 0.8343, 0.1744, 0.5988], ["N", 0.1677, 0.67, 0.5871], ["N", 0.3376, 0.0013, 0.5859], ["N", 0.1737, 0.1675, 0.5873], ["N", 0.33, 0.5002, 0.5872], ["N", 0.5038, 0.8359, 0.5879], ["N", 0.5025, 0.3382, 0.5871], ["N", 0.6729, 0.6664, 0.5872], ["N", 0.8353, 0.003, 0.5877], ["N", 0.6654, 0.1721, 0.5872], ["N", 0.8397, 0.4991, 0.5857], ["N", 0.0004, 0.8355, 0.5853], ["N", 0.0047, 0.3371, 0.5853], ["Ga", 0.1664, 0.6664, 0.5452], ["Ga", 0.3344, 0.0007, 0.5448], ["Ga", 0.1699, 0.1687, 0.5447], ["Ga", 0.3328, 0.5, 0.5455], ["Ga", 0.4998, 0.8338, 0.5455], ["Ga", 0.5009, 0.3344, 0.5456], ["Ga", 0.6674, 0.6657, 0.5454], ["Ga", 0.832, 0.0002, 0.5446], ["Ga", 0.6654, 0.1681, 0.5454], ["Ga", 0.8338, 0.4988, 0.5448], ["Ga", 0.9996, 0.8318, 0.5439], ["Ga", 0.0012, 0.3348, 0.5444], ["N", 0.0, 0.5, 0.5311], ["N", 0.1667, 0.8333, 0.5311], ["N", 0.0, 0.0, 0.5311], ["N", 0.1667, 0.3333, 0.5311], ["N", 0.3333, 0.6667, 0.5311], ["N", 0.3333, 0.1667, 0.5311], ["N", 0.5, 0.5, 0.5311], ["N", 0.6667, 0.8333, 0.5311], ["N", 0.5, 0.0, 0.5311], ["N", 0.6667, 0.3333, 0.5311], ["N", 0.8333, 0.6667, 0.5311], ["N", 0.8333, 0.1667, 0.5311], ["Ga", 0.0, 0.5, 0.4892], ["Ga", 0.1667, 0.8333, 0.4892], ["Ga", 0.0, 0.0, 0.4892], ["Ga", 0.1667, 0.3333, 0.4892], ["Ga", 0.3333, 0.6667, 0.4892], ["Ga", 0.3333, 0.1667, 0.4892], ["Ga", 0.5, 0.5, 0.4892], ["Ga", 0.6667, 0.8333, 0.4892], ["Ga", 0.5, 0.0, 0.4892], ["Ga", 0.6667, 0.3333, 0.4892], ["Ga", 0.8333, 0.6667, 0.4892], ["Ga", 0.8333, 0.1667, 0.4892], ["N", 0.1667, 0.6667, 0.4755], ["N", 0.3333, 1.0, 0.4755], ["N", 0.1667, 0.1667, 0.4755], ["N", 0.3333, 0.5, 0.4755], ["N", 0.5, 0.8333, 0.4755], ["N", 0.5, 0.3333, 0.4755], ["N", 0.6667, 0.6667, 0.4755], ["N", 0.8333, 1.0, 0.4755], ["N", 0.6667, 0.1667, 0.4755], ["N", 0.8333, 0.5, 0.4755], ["N", 0.0, 0.8333, 0.4755], ["N", 1.0, 0.3333, 0.4755], ["Ga", 0.1667, 0.6667, 0.4337], ["Ga", 0.3333, 1.0, 0.4337], ["Ga", 0.1667, 0.1667, 0.4337], ["Ga", 0.3333, 0.5, 0.4337], ["Ga", 0.5, 0.8333, 0.4337], ["Ga", 0.5, 0.3333, 0.4337], ["Ga", 0.6667, 0.6667, 0.4337], ["Ga", 0.8333, 1.0, 0.4337], ["Ga", 0.6667, 0.1667, 0.4337], ["Ga", 0.8333, 0.5, 0.4337], ["Ga", 0.0, 0.8333, 0.4337], ["Ga", 1.0, 0.3333, 0.4337], ["N", 0.0, 0.5, 0.42], ["N", 0.1667, 0.8333, 0.42], ["N", 0.0, 0.0, 0.42], ["N", 0.1667, 0.3333, 0.42], ["N", 0.3333, 0.6667, 0.42], ["N", 0.3333, 0.1667, 0.42], ["N", 0.5, 0.5, 0.42], ["N", 0.6667, 0.8333, 0.42], ["N", 0.5, 0.0, 0.42], ["N", 0.6667, 0.3333, 0.42], ["N", 0.8333, 0.6667, 0.42], ["N", 0.8333, 0.1667, 0.42], ["Ga", 0.0, 0.5, 0.3781], ["Ga", 0.1667, 0.8333, 0.3781], ["Ga", 0.0, 0.0, 0.3781], ["Ga", 0.1667, 0.3333, 0.3781], ["Ga", 0.3333, 0.6667, 0.3781], ["Ga", 0.3333, 0.1667, 0.3781], ["Ga", 0.5, 0.5, 0.3781], ["Ga", 0.6667, 0.8333, 0.3781], ["Ga", 0.5, 0.0, 0.3781], ["Ga", 0.6667, 0.3333, 0.3781], ["Ga", 0.8333, 0.6667, 0.3781], ["Ga", 0.8333, 0.1667, 0.3781], ["N", 0.1667, 0.6667, 0.3644], ["N", 0.3333, 1.0, 0.3644], ["N", 0.1667, 0.1667, 0.3644], ["N", 0.3333, 0.5, 0.3644], ["N", 0.5, 0.8333, 0.3644], ["N", 0.5, 0.3333, 0.3644], ["N", 0.6667, 0.6667, 0.3644], ["N", 0.8333, 1.0, 0.3644], ["N", 0.6667, 0.1667, 0.3644], ["N", 0.8333, 0.5, 0.3644], ["N", 0.0, 0.8333, 0.3644], ["N", 1.0, 0.3333, 0.3644], ["H", 0.3333, 1.0, 0.3426], ["H", 0.1667, 0.1667, 0.3426], ["H", 0.3333, 0.5, 0.3426], ["H", 0.5, 0.8333, 0.3426], ["H", 0.6667, 0.6667, 0.3426], ["H", 0.6667, 0.1667, 0.3426], ["H", 0.8333, 0.5, 0.3426], ["H", 0.0, 0.8333, 0.3426], ["H", 1.0, 0.3333, 0.3426], ["Ga", 0.997, 0.4935, 0.9967], ["Ga", 0.1642, 0.8383, 0.002], ["Ga", 0.9909, 0.9912, 0.999], ["Ga", 0.163, 0.3258, 0.0003], ["Ga", 0.3339, 0.667, 0.0046], ["Ga", 0.3324, 0.1678, 0.0034], ["Ga", 0.5026, 0.4999, 0.9986], ["Ga", 0.6584, 0.8244, 0.9993], ["Ga", 0.4961, 0.0006, 0.0001], ["Ga", 0.6666, 0.3318, 0.001], ["Ga", 0.8369, 0.6646, 0.9994], ["Ga", 0.8313, 0.1679, 0.9973], ["N", 0.1641, 0.6657, 0.0117], ["N", 0.3339, 0.0017, 0.0159], ["N", 0.1597, 0.1573, 0.0142], ["N", 0.3329, 0.4986, 0.0126], ["N", 0.498, 0.8346, 0.0141], ["N", 0.4993, 0.334, 0.0152], ["N", 0.6685, 0.6638, 0.0134], ["N", 0.8245, 0.9974, 0.012], ["N", 0.6648, 0.1636, 0.0133], ["N", 0.8359, 0.498, 0.0132], ["N", 0.9965, 0.8312, 0.0152], ["N", 0.9999, 0.331, 0.0133], ["Ga", 0.1642, 0.6657, 0.0552], ["Ga", 0.3341, 0.0006, 0.0565], ["Ga", 0.1651, 0.1643, 0.0557], ["Ga", 0.3337, 0.498, 0.0555], ["Ga", 0.5016, 0.8353, 0.056], ["Ga", 0.5006, 0.3337, 0.056], ["Ga", 0.6676, 0.666, 0.055], ["Ga", 0.8322, 0.0002, 0.0543], ["Ga", 0.667, 0.1662, 0.055], ["Ga", 0.8342, 0.5001, 0.0549], ["Ga", 0.9989, 0.8334, 0.0559], ["Ga", 0.9994, 0.3327, 0.0548], ["N", 0.0, 0.5, 0.0693], ["N", 0.1667, 0.8333, 0.0693], ["N", 0.0, 0.0, 0.0693], ["N", 0.1667, 0.3333, 0.0693], ["N", 0.3333, 0.6667, 0.0693], ["N", 0.3333, 0.1667, 0.0693], ["N", 0.5, 0.5, 0.0693], ["N", 0.6667, 0.8333, 0.0693], ["N", 0.5, 0.0, 0.0693], ["N", 0.6667, 0.3333, 0.0693], ["N", 0.8333, 0.6667, 0.0693], ["N", 0.8333, 0.1667, 0.0693], ["Ga", 0.0, 0.5, 0.1112], ["Ga", 0.1667, 0.8333, 0.1112], ["Ga", 0.0, 0.0, 0.1112], ["Ga", 0.1667, 0.3333, 0.1112], ["Ga", 0.3333, 0.6667, 0.1112], ["Ga", 0.3333, 0.1667, 0.1112], ["Ga", 0.5, 0.5, 0.1112], ["Ga", 0.6667, 0.8333, 0.1112], ["Ga", 0.5, 0.0, 0.1112], ["Ga", 0.6667, 0.3333, 0.1112], ["Ga", 0.8333, 0.6667, 0.1112], ["Ga", 0.8333, 0.1667, 0.1112], ["N", 0.1667, 0.6667, 0.1249], ["N", 0.3333, 1.0, 0.1249], ["N", 0.1667, 0.1667, 0.1249], ["N", 0.3333, 0.5, 0.1249], ["N", 0.5, 0.8333, 0.1249], ["N", 0.5, 0.3333, 0.1249], ["N", 0.6667, 0.6667, 0.1249], ["N", 0.8333, 1.0, 0.1249], ["N", 0.6667, 0.1667, 0.1249], ["N", 0.8333, 0.5, 0.1249], ["N", 0.0, 0.8333, 0.1249], ["N", 1.0, 0.3333, 0.1249], ["Ga", 0.1667, 0.6667, 0.1667], ["Ga", 0.3333, 1.0, 0.1667], ["Ga", 0.1667, 0.1667, 0.1667], ["Ga", 0.3333, 0.5, 0.1667], ["Ga", 0.5, 0.8333, 0.1667], ["Ga", 0.5, 0.3333, 0.1667], ["Ga", 0.6667, 0.6667, 0.1667], ["Ga", 0.8333, 1.0, 0.1667], ["Ga", 0.6667, 0.1667, 0.1667], ["Ga", 0.8333, 0.5, 0.1667], ["Ga", 0.0, 0.8333, 0.1667], ["Ga", 1.0, 0.3333, 0.1667], ["N", 0.0, 0.5, 0.1804], ["N", 0.1667, 0.8333, 0.1804], ["N", 0.0, 0.0, 0.1804], ["N", 0.1667, 0.3333, 0.1804], ["N", 0.3333, 0.6667, 0.1804], ["N", 0.3333, 0.1667, 0.1804], ["N", 0.5, 0.5, 0.1804], ["N", 0.6667, 0.8333, 0.1804], ["N", 0.5, 0.0, 0.1804], ["N", 0.6667, 0.3333, 0.1804], ["N", 0.8333, 0.6667, 0.1804], ["N", 0.8333, 0.1667, 0.1804], ["Ga", 0.0, 0.5, 0.2223], ["Ga", 0.1667, 0.8333, 0.2223], ["Ga", 0.0, 0.0, 0.2223], ["Ga", 0.1667, 0.3333, 0.2223], ["Ga", 0.3333, 0.6667, 0.2223], ["Ga", 0.3333, 0.1667, 0.2223], ["Ga", 0.5, 0.5, 0.2223], ["Ga", 0.6667, 0.8333, 0.2223], ["Ga", 0.5, 0.0, 0.2223], ["Ga", 0.6667, 0.3333, 0.2223], ["Ga", 0.8333, 0.6667, 0.2223], ["Ga", 0.8333, 0.1667, 0.2223], ["N", 0.1667, 0.6667, 0.236], ["N", 0.3333, 1.0, 0.236], ["N", 0.1667, 0.1667, 0.236], ["N", 0.3333, 0.5, 0.236], ["N", 0.5, 0.8333, 0.236], ["N", 0.5, 0.3333, 0.236], ["N", 0.6667, 0.6667, 0.236], ["N", 0.8333, 1.0, 0.236], ["N", 0.6667, 0.1667, 0.236], ["N", 0.8333, 0.5, 0.236], ["N", 0.0, 0.8333, 0.236], ["N", 1.0, 0.3333, 0.236], ["H", 0.3333, 1.0, 0.2578], ["H", 0.1667, 0.1667, 0.2578], ["H", 0.3333, 0.5, 0.2578], ["H", 0.5, 0.8333, 0.2578], ["H", 0.6667, 0.6667, 0.2578], ["H", 0.6667, 0.1667, 0.2578], ["H", 0.8333, 0.5, 0.2578], ["H", 0.0, 0.8333, 0.2578], ["H", 1.0, 0.3333, 0.2578], ["O", 0.8637, 0.2682, 0.8535], ["Si", 0.5089, 0.6681, 0.743], ["Si", 0.7841, 0.5426, 0.6586], ["O", 0.8429, 0.2168, 0.6364], ["Si", 0.2105, 0.4826, 0.7191], ["Si", 0.9262, 0.331, 0.9385], ["O", 0.1448, 0.7102, 0.6771], ["O", 0.6628, 0.0434, 0.7727], ["O", 0.5324, 0.6338, 0.7771], ["Sc", 0.6655, 0.8076, 0.8665], ["Si", 0.2523, 0.3855, 0.8419], ["O", 0.3505, 0.0702, 0.7739], ["O", 0.5597, 0.7315, 0.9655], ["O", 0.0528, 0.4817, 0.6426], ["O", 0.5874, 0.1269, 0.9091], ["O", 0.6702, 0.3222, 0.8708], ["O", 0.2709, 0.2485, 0.7693], ["O", 0.1115, 0.2806, 0.6385], ["O", 0.5093, 0.6701, 0.9048], ["Si", 0.8958, 0.812, 0.9423], ["Si", 0.164, 0.2816, 0.9303], ["O", 0.3626, 0.7755, 0.8578], ["Si", 0.0407, 0.6599, 0.8563], ["Si", 0.1655, 0.8632, 0.6688], ["O", 0.3764, 0.1743, 0.9623], ["O", 0.8557, 0.607, 0.7566], ["O", 0.4763, 0.5408, 0.6379], ["O", 0.9136, 0.5212, 0.8676], ["Si", 0.546, 0.228, 0.8924], ["O", 0.8562, 0.5161, 0.6861], ["Si", 0.9215, 0.9841, 0.8003], ["O", 0.2875, 0.8715, 0.8131], ["O", 0.8587, 0.197, 0.7354], ["O", 0.8679, 0.8839, 0.8649], ["Si", 0.2879, 0.7547, 0.889], ["O", 0.125, 0.6211, 0.8331], ["Si", 0.5333, 0.9535, 0.7505], ["O", 0.0386, 0.3047, 0.9207], ["O", 0.6452, 0.9266, 0.9275], ["O", 0.8479, 0.347, 0.9101], ["Si", 0.9921, 0.3079, 0.6515], ["O", 0.1661, 0.889, 0.6354], ["O", 0.18, 0.0834, 0.7229], ["O", 0.7494, 0.7622, 0.9245], ["Sc", 0.8991, 0.4854, 0.7242], ["O", 0.8853, 0.2632, 0.794], ["O", 0.1508, 0.0031, 0.8695], ["Si", 0.9245, 0.2285, 0.826], ["O", 0.0075, 0.8578, 0.9156], ["O", 0.5101, 0.0217, 0.6415], ["O", 0.2224, 0.3395, 0.721], ["O", 0.5279, 0.0687, 0.7294], ["O", 0.8993, 0.6573, 0.6365], ["O", 0.9443, 0.8533, 0.7351], ["O", 0.4052, 0.8731, 0.908], ["Si", 0.0284, 0.9688, 0.7112], ["Si", 0.548, 0.2173, 0.7183], ["O", 0.1785, 0.9026, 0.9655], ["Si", 0.3441, 0.5438, 0.8988], ["O", 0.8715, 0.8247, 0.7885], ["O", 0.5327, 0.3449, 0.785], ["O", 0.0045, 0.4712, 0.9582], ["O", 0.3156, 0.5123, 0.8648], ["Sc", 0.6318, 0.4799, 0.7541], ["Si", 0.831, 0.145, 0.7686], ["O", 0.5212, 0.716, 0.6833], ["O", 0.3227, 0.9768, 0.68], ["O", 0.6965, 0.6172, 0.6699], ["Si", 0.002, 0.9045, 0.8492], ["O", 0.8334, 0.1979, 0.9589], ["O", 0.18, 0.2844, 0.9639], ["O", 0.3594, 0.6764, 0.8064], ["O", 0.3075, 0.4078, 0.9164], ["Si", 0.8293, 0.3596, 0.8763], ["O", 0.5858, 0.5926, 0.7288], ["Si", 0.2746, 0.9054, 0.7797], ["O", 0.0724, 0.4809, 0.7305], ["Si", 0.2949, 0.1491, 0.8535], ["Si", 0.6113, 0.7681, 0.933], ["O", 0.6616, 0.8165, 0.6403], ["Si", 0.5187, 0.3295, 0.9498], ["Si", 0.2754, 0.2398, 0.7346], ["O", 0.1398, 0.1378, 0.9157], ["O", 0.874, 0.6808, 0.961], ["Si", 0.1913, 0.6084, 0.6618], ["O", 0.498, 0.4543, 0.9609], ["O", 0.931, 0.9461, 0.9619], ["O", 0.3655, 0.4484, 0.8162], ["O", 0.051, 0.0035, 0.8208], ["O", 0.9627, 0.2807, 0.6854], ["O", 0.6896, 0.3474, 0.7319], ["O", 0.8579, 0.0558, 0.823], ["Si", 0.8671, 0.1374, 0.7036], ["O", 0.3438, 0.5971, 0.7369], ["O", 0.6533, 0.3304, 0.9623], ["Si", 0.4665, 0.6159, 0.8088], ["O", 0.5125, 0.3162, 0.9153], ["O", 0.2242, 0.5221, 0.6848], ["O", 0.2876, 0.0131, 0.9181], ["O", 0.5502, 0.2089, 0.6838], ["O", 0.2549, 0.2646, 0.861], ["O", 0.6866, 0.4036, 0.6394], ["Si", 0.5725, 0.9767, 0.9038], ["Si", 0.378, 0.2166, 0.788], ["O", 0.3839, 0.1768, 0.6392], ["O", 0.926, 0.0681, 0.7716], ["O", 0.7154, 0.0444, 0.6902], ["O", 0.4141, 0.1452, 0.8712], ["O", 0.3745, 0.8616, 0.7625], ["O", 0.437, 0.2731, 0.7272], ["O", 0.9433, 0.0457, 0.7028], ["O", 0.0506, 0.8895, 0.6845], ["O", 0.1433, 0.7519, 0.8825], ["O", 0.3174, 0.6984, 0.6398], ["O", 0.6314, 0.9599, 0.8736], ["Sc", 0.5714, 0.8998, 0.6683], ["O", 0.5698, 0.8368, 0.7383], ["Si", 0.1434, 0.0006, 0.9075], ["Si", 0.5848, 0.6598, 0.6593], ["Si", 0.2877, 0.7372, 0.8269], ["O", 0.4495, 0.9806, 0.9617], ["O", 0.9923, 0.7594, 0.8413], ["O", 0.0946, 0.3181, 0.8296], ["Si", 0.3269, 0.0079, 0.9515], ["Si", 0.441, 0.103, 0.6601], ["O", 0.5851, 0.6973, 0.8324], ["Si", 0.9459, 0.7744, 0.7638], ["O", 0.3287, 0.1632, 0.8206], ["O", 0.247, 0.6107, 0.9058], ["O", 0.1092, 0.8217, 0.771]]}, "definitions": "The barrier for holes is the channel's valence edge less the insulator's, and that for electrons is the insulator's conduction edge less the channel's. By our own rule, the glass's valence edge passes over one filled level for every 20 anions, which in oxides usually puts it 0.2 to 0.7 eV under the highest, and with nitrogen can put it further. Its conduction edge passes over up to as many empty levels that are spread over fewer than ten atoms.", "run_times": ["r²SCAN and HSE06 on the channel's crystal (4 atoms): 11 s on 16 vCPUs (Intel Xeon).", "melt, quench and vibrations of the glass with PET-MAD, 6 runs (115 atoms): 929 to 3,135 s each on 4 vCPUs (AMD EPYC, Intel Xeon).", "r²SCAN relaxation of the glass in the DFT code, 6 runs (115 atoms): 183 to 496 s each on 16 vCPUs (AMD EPYC, Intel Xeon).", "levels of the glass in the DFT code, once with HSE06 and twice with dielectric-dependent PBE0, 6 runs (115 atoms): 244 to 432 s each on 16 vCPUs (AMD EPYC, Intel Xeon).", "melt and quench of the insulator on the channel with PET-MAD, 10 runs (298 atoms): 1,289 to 6,623 s each on 16 vCPUs (AMD EPYC).", "r²SCAN relaxation of the stack in the DFT code, 10 runs (388 atoms): 256 to 1,274 s each on 16 vCPUs (AMD EPYC, Intel Xeon)."]}